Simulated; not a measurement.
{"formula": "C6H12N6O9Pb", "space_group": "P-1", "property": "orbital make-up of the electronic states", "method": {"name": "r²SCAN+rVV10, with Löwdin's projections of the states", "program": "our DFT code", "known_error": "In our tests on 61 crystals, our DFT code and VASP agreed within 0.05 eV on a centre and 1 point on a share nine times in ten, but another choice of orbitals often changes a share by 10 to 60% of itself, and typically moves a centre by 0.1 eV, or by 0.3 for an early metal's d and 0.7 for a metal's p."}, "notes": ["Our DFT code projects the states on free atoms' orbitals, made orthogonal by Löwdin's method, and our own script averages over energy, so counts and shares are approximate.", "A shell's centre is the mean energy of the middle 80% of its filled states, over all its element's atoms, and its marks are the means around their 10% and 90% points. Its count includes its share of the bonds, so a formally empty shell has one too.", "Energies are from the valence-band top, and states are counted down to −12 eV, or −17 for Pb 6s. A shell may have gaps between its marks, so its centre is a mean and needn't be a level. Weight in a distant band can pull a mark far out, and the centre too.", "The shares of the highest filled and the lowest empty state are means over any states that are degenerate with them. Those within 0.3 eV can differ, since a flatter band nearby can outweigh that state.", "The rest of the states lies in shells that aren't named, such as most elements' outer s, or in no orbital, as between the atoms.", "These states are calculated without spin–orbit coupling, which would split Pb 6p.", "The remaining notes are on the crystal's structure and ground state.", "The gap in r²SCAN+rVV10 is typically 20 to 30% too narrow, by our tests."], "caution": "Some of these results are doubtful; see the notes after them.", "structure": {"cell": {"a": 7.358, "b": 9.055, "c": 11.409, "alpha": 69.41, "beta": 78.7, "gamma": 67.34}, "sites": [["Pb", "2i", 0.164, 0.4536, 0.1632], ["C", "2i", 0.0566, 0.6966, 0.354], ["C", "2i", 0.148, 0.3045, 0.6492], ["C", "2i", 0.1567, 0.1859, 0.9968], ["C", "2i", 0.1966, 0.1608, 0.8685], ["C", "2i", 0.2615, 0.572, 0.6887], ["C", "2i", 0.3262, 0.385, 0.7575], ["O", "2i", 0.0867, 0.6645, 0.7001], ["O", "2i", 0.0886, 0.3305, 0.0069], ["O", "2i", 0.204, 0.586, 0.3242], ["O", "2i", 0.2486, 0.739, 0.0538], ["O", "2i", 0.2914, 0.9866, 0.5214], ["O", "2i", 0.3043, 0.2175, 0.3815], ["O", "2i", 0.3536, -0.0019, 0.3252], ["O", "2i", 0.3648, 0.6115, 0.9111], ["O", "2i", 0.4985, 0.7789, 0.9278], ["N", "2i", 0.0671, 0.817, 0.3894], ["N", "2i", 0.166, 0.3215, 0.7692], ["N", "2i", 0.1984, 0.048, 0.0939], ["N", "2i", 0.3168, 0.0686, 0.4079], ["N", "2i", 0.3717, 0.7096, 0.9622], ["N", "2i", 0.4004, 0.6286, 0.6175], ["H", "2i", 0.0593, 0.1004, 0.5825], ["H", "2i", 0.0937, 0.1042, 0.861], ["H", "2i", 0.1621, 0.4153, 0.5736], ["H", "2i", 0.1994, 0.8243, 0.3943], ["H", "2i", 0.1927, 0.0573, 0.1806], ["H", "2i", 0.2642, 0.1939, 0.6305], ["H", "2i", 0.2516, 0.9321, 0.0814], ["H", "2i", 0.3461, 0.0706, 0.8604], ["H", "2i", 0.3608, 0.3688, 0.8511], ["H", "2i", 0.3715, 0.7551, 0.5823], ["H", "2i", 0.4607, 0.3161, 0.7107], ["H", "2i", 0.4565, 0.4494, 0.377]], "relaxed_in": "r²SCAN+rVV10", "starting_structure": "a measured one from the Crystallography Open Database"}, "values": {"filled_shells": {"Pb 6s": {"electrons_per_atom": 1.9, "centre_eV": -5.12, "lower_mark_eV": -8.5, "upper_mark_eV": -0.5}, "Pb 6p": {"electrons_per_atom": 0.9, "centre_eV": -3.9, "lower_mark_eV": -8.9, "upper_mark_eV": -0.7}, "C 2p": {"electrons_per_atom": 2.4, "centre_eV": -5.88, "lower_mark_eV": -9.3, "upper_mark_eV": -3.0}, "O 2p": {"electrons_per_atom": 4.6, "centre_eV": -3.38, "lower_mark_eV": -8.3, "upper_mark_eV": -0.8}, "N 2p": {"electrons_per_atom": 3.2, "centre_eV": -5.97, "lower_mark_eV": -9.4, "upper_mark_eV": -1.2}, "H 1s": {"electrons_per_atom": 0.6, "centre_eV": -6.63, "lower_mark_eV": -10.1, "upper_mark_eV": -3.0}}, "shares_within_0.3_eV_of_the_valence_band_top_percent": {"O 2p": 63, "Pb 6s": 13, "N 2p": 12, "C 2p": 3, "H 1s": 3, "Pb 6p": 2, "the rest": 3}, "shares_within_0.3_eV_of_the_conduction_band_bottom_percent": {"O 2p": 52, "N 2p": 37, "Pb 6p": 3, "C 2p": 2, "H 1s": 1, "the rest": 4}, "shares_of_the_highest_filled_state_percent": {"O 2p": 58, "Pb 6s": 15, "N 2p": 13, "C 2p": 4, "H 1s": 4, "Pb 6p": 3, "the rest": 3}, "shares_of_the_lowest_empty_state_percent": {"O 2p": 50, "N 2p": 36, "Pb 6p": 3, "C 2p": 2, "H 1s": 2, "the rest": 5}}, "ground_state": {"method": "r²SCAN+rVV10", "program": "our DFT code", "energy_above_hull_meV_per_atom": 342, "magnetic_order": "none"}, "notes_on_the_results": {"notes": ["What a shell has below the lowest energy that is counted, as in the 2s bands of N, O and F, is left out, so its count can be short. That limit may run through a band here, so the marks and centres of H 1s may depend on it."]}, "run_times": {"this_property": ["Our DFT code, r²SCAN+rVV10 single point with density of states (68 atoms, 48 k-points, 336-point k-mesh for the density of states): 6.3 min on 16 vCPUs (Intel Xeon)."]}}